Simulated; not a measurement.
{"formula": "MgZr2F10", "space_group": "C2/c", "property": "electric field gradients and quadrupole couplings", "method": {"name": "r²SCAN", "program": "dft", "known_error": "In our tests on 74 crystals, 83 quadrupole couplings of various elements lay typically 10% from the measured ones, and within 25% four times in five, though small ones can be far off."}, "notes": ["The gradients are for atoms at rest. Vzz is the tensor's principal value of largest size. A coupling is the size of eQVzz/h, for the isotope's tabulated quadrupole moment Q (Stone, IAEA, INDC(NDS)-0833, 2021). A site's number counts its element's sites in the structure's order.", "The remaining notes are on the crystal's structure and ground state.", "The gap of a halide in r²SCAN is typically 25 to 35% too narrow, by our tests."], "caution": "Some of these results are doubtful; see the notes after them.", "structure": {"cell": {"a": 5.231, "b": 15.962, "c": 8.64, "beta": 107.22}, "sites": [["Mg", "4e", 0, 0.0581, 0.25], ["Zr", "8f", 0.1744, 0.353, 0.0574], ["F", "4e", 0, 0.3384, 0.25], ["F", "4e", 0, 0.8162, 0.25], ["F", "8f", 0.0898, 0.2237, 0.0562], ["F", "8f", 0.1707, 0.0727, 0.0814], ["F", "8f", 0.1826, 0.3712, 0.6022], ["F", "8f", 0.2394, 0.4637, 0.1743]], "relaxed_in": "r²SCAN", "starting_structure": "a guess, made by putting other elements into another crystal's structure, and relaxing or resizing it with learned potentials"}, "values": {"sites": {"Mg": {"Vzz_1e21_V_per_m2": -1.63, "asymmetry": 0.28, "Vzz_axis": "at 14° to its shortest bond (to F)", "isotope": "25Mg", "quadrupole_coupling_size_MHz": 7.84, "highest_NQR_line_MHz": 2.32}, "Zr": {"Vzz_1e21_V_per_m2": -5.41, "asymmetry": 0.8, "isotope": "91Zr", "quadrupole_coupling_size_MHz": 23.0, "highest_NQR_line_MHz": 6.3}, "F1": {"Vzz_1e21_V_per_m2": 9.71, "asymmetry": 0.31}, "F2": {"Vzz_1e21_V_per_m2": 7.03, "asymmetry": 0.25}, "F3": {"Vzz_1e21_V_per_m2": 6.03, "asymmetry": 0.19}, "F4": {"Vzz_1e21_V_per_m2": 7.28, "asymmetry": 0.41}, "F5": {"Vzz_1e21_V_per_m2": 5.8, "asymmetry": 0.46}, "F6": {"Vzz_1e21_V_per_m2": 6.94, "asymmetry": 0.58}}}, "ground_state": {"method": "r²SCAN", "program": "dft", "energy_above_hull_meV_per_atom": 43, "magnetic_order": "none"}, "notes_on_the_results": {"notes": ["Where the asymmetry is near 1, Vzz's sign and axis say little."]}, "run_times": {"this_property": ["r²SCAN single point with electric field gradients (26 atoms, 160 k-points): 13 s on 16 vCPUs (AMD EPYC)."]}}